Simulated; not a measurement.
{"formula": "CsTl2MnBr6", "space_group": "P2_1/c", "property": "orbital make-up of the electronic states", "method": {"name": "r²SCAN+U+rVV10 (U = 1.7 eV on Mn), with Löwdin's projections of the states", "program": "our DFT code", "known_error": "In our tests on eleven compounds of Cr to Ni, VASP's U, which acts on other orbitals than our DFT code's, gave the d states 1 to 9 points more of the valence edge, in one made the lowest empty state another band's, and moved the d states' centre up by up to 0.4 eV and the anion's p down by up to 0.6 in the five where those were compared, while another choice of orbitals often changes a share by 10 to 60% of itself."}, "notes": ["Our DFT code projects the states on free atoms' orbitals, made orthogonal by Löwdin's method, and our own script averages over energy, so counts and shares are approximate.", "A shell's centre is the mean energy of the middle 80% of its filled states, over all its element's atoms, and its marks are the means around their 10% and 90% points. Its count includes its share of the bonds, so a formally empty shell has one too.", "Energies are from the valence-band top, and states are counted down to −12 eV, or −17 for Cs 5p, Tl 6s, Tl 6p and Br 4p. A shell may have gaps between its marks, so its centre is a mean and needn't be a level. Weight in a distant band can pull a mark far out, and the centre too.", "The U lowers the filled states of the shell that it acts on and raises the empty ones, so these figures depend on its size.", "The shares of the highest filled and the lowest empty state are means over any states that are degenerate with them. Those within 0.3 eV can differ, since a flatter band nearby can outweigh that state.", "The rest of the states lies in shells that aren't named, such as most elements' outer s, or in no orbital, as between the atoms. Most metals' empty p shells aren't projected on, so their neighbours' counts and shares take in part of that weight.", "The empty d shell of Cs isn't projected on, so the other atoms' shares take in part of that weight.", "These states are calculated without spin–orbit coupling, which would split Br 4p, Cs 5p and Tl 6p.", "The remaining notes are on the crystal's structure and ground state.", "In our tests on five chlorides and bromides, the gap in r²SCAN with a U was up to 1.5 eV too narrow.", "r²SCAN+U+rVV10 can choose the wrong magnetic order, or give one to a crystal that really has none."], "caution": "The crystal's structure or ground state is in some doubt; see the notes after the results.", "values": {"filled_shells": {"Cs 5p": {"electrons_per_atom": 6.0, "centre_eV": -7.38, "lower_mark_eV": -7.5, "upper_mark_eV": -7.3}, "Tl 6s": {"electrons_per_atom": 1.9, "centre_eV": -3.6, "lower_mark_eV": -4.9, "upper_mark_eV": -0.4}, "Tl 6p": {"electrons_per_atom": 0.9, "centre_eV": null, "lower_mark_eV": null, "upper_mark_eV": -0.8}, "Mn 3d": {"electrons_per_atom": 5.1, "centre_eV": -3.88, "lower_mark_eV": -4.5, "upper_mark_eV": -1.7}, "Br 4p": {"electrons_per_atom": 5.4, "centre_eV": -1.78, "lower_mark_eV": -3.7, "upper_mark_eV": -0.6}}, "shares_within_0.3_eV_of_the_valence_band_top_percent": {"Br 4p": 75, "Tl 6s": 14, "Mn 3d": 7, "Tl 6p": 3, "the rest": 1}, "shares_within_0.3_eV_of_the_conduction_band_bottom_percent": {"Br 4p": 70, "Mn 3d": 25, "Tl 6s": 2, "Tl 6p": 2, "the rest": 2}, "shares_of_the_highest_filled_state_percent": {"Br 4p": 71, "Tl 6s": 25, "Tl 6p": 4}, "shares_of_the_lowest_empty_state_percent": {"Br 4p": 64, "Mn 3d": 27, "Tl 6p": 5, "Tl 6s": 1, "the rest": 3}, "other_spins_edge_below_the_valence_band_top_eV": 0.03, "other_spins_edge_above_the_conduction_band_bottom_eV": 2.86, "top_and_bottom_have_opposite_spins": false}, "structure": {"cell": {"a": 7.558, "b": 9.168, "c": 11.744, "beta": 122.26}, "sites": [["Cs", "2a", 0, 0, 0], ["Tl", "4e", 0.2093, 0.0473, 0.739], ["Mn", "2d", 0.5, 0, 0.5], ["Br", "4e", 0.1684, 0.1543, 0.476], ["Br", "4e", 0.2462, 0.6927, 0.8492], ["Br", "4e", 0.4614, 0.1338, 0.3025]], "relaxed_in": "r²SCAN+U+rVV10 (U = 1.7 eV on Mn)", "starting_structure": "a calculated one from the Alexandria database"}, "ground_state": {"method": "r²SCAN+U+rVV10", "program": "our DFT code", "energy_above_hull_meV_per_atom": 104, "magnetic_order": "ferromagnetic"}, "notes_on_the_results": {"notes": ["Part of Tl 6p lies far down, among the s bands, which pull its lower mark down to −14.2 eV, and can pull its centre too, which comes out at −4.03 eV, so neither is given as a value.", "The highest energy at which Cs 5p holds most of the states is −7.33 eV, and the next band begins 2.20 eV above that.", "The remaining notes are on the crystal's structure and ground state.", "The crystal's relaxation moved far from the starting structure.", "The electrons with a U may settle in several states, and this is the lowest that a search found in this cell."]}, "run_times": {"this_property": ["Our DFT code, r²SCAN+U+rVV10 single point with density of states (20 atoms, 48 k-points, 288-point k-mesh for the density of states, spin-polarised): 3.8 min on 16 vCPUs (Intel Xeon)."]}}